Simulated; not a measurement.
{"formula": "Ca5(PO4)3Br", "space_group": "P6_3/m", "property": "refractive index and optical absorption", "method": {"name": "r²SCAN by independent particles, moved to HSE06's gap, without excitons, local fields, phonons or spin–orbit coupling", "program": "dft", "known_error": "In our tests on 54 crystals with direct gaps over 1.2 eV, it missed the refractive index measured below the gap by 3% on average, while Abbe numbers were about a quarter too high, and absorption near the edge was often only half the measured."}, "notes": ["The onsets share the error of HSE06's gap. In our tests on 19 crystals other than halides to which it gave over 6 eV, HSE06 missed the measured gap, mostly an edge of absorption, by 0.65 eV on average, and was usually too narrow.", "The remaining notes are on the crystal's structure and ground state.", "The gap in r²SCAN is typically 20 to 30% too narrow, by our tests."], "structure": {"cell": {"a": 9.811, "c": 6.688}, "sites": [["Ca", "4f", "1/3", "2/3", 0.0055], ["Ca", "6h", 0.2706, 0.0207, 0.25], ["P", "6h", 0.4147, 0.3806, 0.25], ["O", "6h", 0.1422, 0.6404, 0.25], ["O", "6h", 0.5368, 0.1343, 0.25], ["O", "12i", 0.0852, 0.3583, 0.5642], ["Br", "2b", 0, 0, 0]], "relaxed_in": "r²SCAN", "starting_structure": "a calculated one from the Materials Cloud three-dimensional crystals database, as copied in the data set Massive Atomic Diversity"}, "values": {"refractive_index_at_long_wavelengths": 1.72, "electronic_permittivity": 2.95, "refractive_index_at_589_nm": 1.74, "refractive_index_at_589_nm_by_polarisation": {"across c": 1.73, "along c": 1.75}, "birefringence_at_long_wavelengths": 0.015, "birefringence_at_589_nm": 0.016, "abbe_number": 59, "onset_of_direct_absorption_at_1_per_μm_eV": 6.46, "onset_above_band_gap_eV": 0.21, "onset_of_direct_absorption_at_10_per_μm_eV": 7.49, "direct_absorption_at_589_nm_per_μm": 0, "efficiency_of_an_ideal_solar_cell_0.5_μm_thick_by_direct_absorption_percent": 0.0}, "measured": ["Measured: refractive index 1.694 (apatite, at 589 nm, along c).", "Measured: refractive index 1.682 (apatite, at 589 nm, in the basal plane)."], "ground_state": {"method": "r²SCAN", "program": "dft", "energy_above_hull_meV_per_atom": 0, "magnetic_order": "none"}, "notes_on_the_results": {"notes": ["Every transition is moved up by 0.67 eV, which makes the least direct gap 6.25 eV, as in HSE06. That is also its band gap.", "The transition across r²SCAN's least direct gap, at Γ, is weak: its Kane energy 2|p|²/m is 0.90 eV, as a mean over polarisations (0.00 across c and 2.7 along c). The first transition at that point whose mean Kane energy is 1 eV or more lies 0.98 eV higher.", "Some polarisation reaches 1 per μm at 6.31 eV, and at 7.28 eV all of them do, a spread of 0.97 eV. By axis, it is first reached at 7.28 eV across c and 6.31 eV along c.", "Up to 13 eV, the mean ε₂, smoothed by 0.1 eV, has a peak of 4.2 at 9.8 eV."]}, "run_times": {"this_property": ["HSE06 single point with band energies (42 atoms, 12 k-points, bands at 1 k-point): 28 s on 16 vCPUs (AMD EPYC).", "r²SCAN single point with independent-particle optics (42 atoms, 45 k-points, 324 bands, k·p interpolation between the k-points): 55 s on 16 vCPUs (AMD EPYC).", "r²SCAN single point with independent-particle optics (42 atoms, 45 k-points, 1 k-point for the optics, 134 empty bands): 24 s on 16 vCPUs (AMD EPYC).", "Together these used 29 vCPU-minutes."]}}